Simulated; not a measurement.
{"formula": "La3ScS6", "space_group": "R-3", "property": "electric field gradients and quadrupole couplings", "method": {"name": "r²SCAN+rVV10", "program": "dft", "known_error": "In our tests on 74 crystals, 83 quadrupole couplings of various elements lay typically 10% from the measured ones, and within 25% four times in five, though small ones can be far off."}, "notes": ["The gradients are for atoms at rest. Vzz is the tensor's principal value of largest size. A coupling is the size of eQVzz/h, for the isotope's tabulated quadrupole moment Q (Stone, IAEA, INDC(NDS)-0833, 2021). A site's number counts its element's sites in the structure's order.", "The remaining notes are on the crystal's structure and ground state.", "The gap in r²SCAN+rVV10 is typically 20 to 30% too narrow, by our tests."], "caution": "The crystal's structure or ground state is in some doubt; see the notes after the results.", "values": {"sites": {"La": {"Vzz_1e21_V_per_m2": -7.15, "asymmetry": 0.58, "isotope": "139La", "quadrupole_coupling_size_MHz": 35.6, "highest_NQR_line_MHz": 7.36}, "Sc1": {"Vzz_1e21_V_per_m2": 0.22, "asymmetry": 0.0, "Vzz_axis": "along c", "isotope": "45Sc", "quadrupole_coupling_size_MHz": 1.17, "highest_NQR_line_MHz": 0.251}, "Sc2": {"Vzz_1e21_V_per_m2": 1.02, "asymmetry": 0.0, "Vzz_axis": "along c", "isotope": "45Sc", "quadrupole_coupling_size_MHz": 5.44, "highest_NQR_line_MHz": 1.16}, "S1": {"Vzz_1e21_V_per_m2": 1.03, "asymmetry": 0.42, "isotope": "33S", "quadrupole_coupling_size_MHz": 1.72, "highest_NQR_line_MHz": 0.886}, "S2": {"Vzz_1e21_V_per_m2": -0.71, "asymmetry": 0.73, "isotope": "33S", "quadrupole_coupling_size_MHz": 1.2, "highest_NQR_line_MHz": 0.65}}}, "structure": {"cell": {"a": 11.841, "c": 13.521}, "sites": [["La", "18f", 0.0484, 0.2715, 0.1965], ["Sc", "3a", 0, 0, 0], ["Sc", "3b", 0, 0, 0.5], ["S", "18f", 0.0263, 0.1996, 0.3994], ["S", "18f", 0.0309, 0.1892, 0.8886]], "relaxed_in": "r²SCAN+rVV10", "starting_structure": "a calculated one from the Alexandria database"}, "ground_state": {"method": "r²SCAN+rVV10", "program": "dft", "energy_above_hull_meV_per_atom": 77, "magnetic_order": "none"}, "notes_on_the_results": {"notes": ["The remaining notes are on the crystal's structure and ground state.", "The crystal lies 77 meV per atom above another structure of this formula, one built by analogy with a form of Gd₃ScS₆, in space group Pnnm."]}, "run_times": {"this_property": ["r²SCAN+rVV10 single point with electric field gradients (20 atoms, 81 k-points): 13 s on 16 vCPUs (AMD EPYC)."]}}